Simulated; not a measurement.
{"formula": "LaBiO2S", "space_group": "P3m1", "property": "refractive index and optical absorption", "method": {"name": "r²SCAN with spin–orbit coupling, by independent particles, with the shift that would give HSE06's gap without the coupling, and without excitons, local fields or phonons", "program": "dft", "known_error": "In our tests it missed 15 measured gaps of compounds of Tl, Pb or Bi by 0.4 eV on average, mostly too low, and eight refractive indices were 4% too high."}, "notes": ["Each transition is smeared by 0.1 eV, which limits how well an onset is placed.", "r²SCAN misplaces the f levels of La, so the transitions from or to them are unreliable.", "The remaining notes are on the crystal's structure and ground state.", "Without spin–orbit coupling, the gap in r²SCAN of a compound of Pb, Bi or Po can be far wider than the real one, as it is in PbTe and Bi₂Te₃.", "With spin–orbit coupling a gap in r²SCAN is usually too narrow, so it needn't be nearer the real one than the gap without."], "structure": {"cell": {"a": 4.018, "c": 6.871}, "sites": [["La", "1a", 0, 0, 0], ["Bi", "1b", "1/3", "2/3", 0.4392], ["O", "1a", 0, 0, 0.3504], ["O", "1b", "1/3", "2/3", 0.1002], ["S", "1c", "2/3", "1/3", 0.7193]], "relaxed_in": "r²SCAN", "starting_structure": "a calculated one from the Open Quantum Materials Database"}, "values": {"refractive_index_at_long_wavelengths": 2.59, "electronic_permittivity": 6.7, "refractive_index_at_589_nm": 2.78, "refractive_index_at_589_nm_by_polarisation": {"across c": 2.76, "along c": 2.81}, "birefringence_at_long_wavelengths": 0.046, "birefringence_at_589_nm": 0.052, "abbe_number": 10, "onset_of_direct_absorption_at_1_per_μm_eV": 3.18, "onset_above_band_gap_eV": 0.42, "onset_of_direct_absorption_at_10_per_μm_eV": 3.28, "direct_absorption_at_589_nm_per_μm": 0, "efficiency_of_an_ideal_solar_cell_0.5_μm_thick_by_direct_absorption_percent": 2.5}, "ground_state": {"method": "r²SCAN", "program": "dft", "energy_above_hull_meV_per_atom": 55, "magnetic_order": "none"}, "notes_on_the_results": {"notes": ["Every transition is moved up by 0.62 eV, which without the coupling would make the least direct gap 3.90 eV, as in HSE06. The coupling narrows r²SCAN's least direct gap by 0.72 eV, to 2.56 eV, which the shift makes 3.18 eV. It narrows r²SCAN's band gap by 0.73 eV, and the same change turns the 3.49 eV in HSE06 into 2.76 eV.", "Up to 10 eV, the mean ε₂, smoothed by 0.1 eV, has a peak of 10 at 6.1 eV.", "Sunlight (AM1.5G) offers 3.4 mA/cm² above the band gap of 2.76 eV, of which a film 500 nm thick on a mirror, with no reflection at its front, absorbs 1.1 by direct transitions. With only the radiative loss of a perfect absorber with that gap, a film's efficiency would be 2.5%. With so indirect a gap a real film also absorbs with a phonon's help, as silicon does, and could be far more efficient.", "Without the coupling, by the same functional and shift, absorption would reach 1 per μm at 3.90 eV, which is 0.41 eV above its band gap of 3.49 eV; the index at 589 nm would be 2.65; the Abbe number would be 14.9; a film's efficiency would be 0.1%."]}, "run_times": {"this_property": ["r²SCAN single point, 2 runs (5 atoms): 6 s (144 k-points) and 9 s (450 k-points) on 4 vCPUs (AMD EPYC).", "HSE06 single point with band energies (5 atoms, 144 k-points, bands at 1 k-point): 8 s on 16 vCPUs (AMD EPYC).", "r²SCAN+SOC single point with band energies (5 atoms, 144 k-points, with a search for the band edges over many further k-points): 6 s on 16 vCPUs (AMD EPYC).", "r²SCAN+SOC single point with independent-particle optics (5 atoms, 243 k-points, 30,375-point k-mesh for the optics, 108 bands): 7.8 min on 16 vCPUs (AMD EPYC).", "r²SCAN single point with independent-particle optics (5 atoms, 243 k-points, 30,375-point k-mesh for the optics, 54 bands): 81 s on 16 vCPUs (AMD EPYC).", "r²SCAN single point with independent-particle optics (5 atoms, 196 k-points, 54 bands, k·p interpolation between the k-points): 24 s on 4 vCPUs (AMD EPYC).", "Together these used 2.6 vCPU-hours."]}}